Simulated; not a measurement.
{"step": "CCCCC* → CCC* + C2*", "face": "Mo(321)", "about": "Part of a survey of atoms and small clusters of C, B, Si and P, some with N or O, which a precursor or co-reactant might leave in the thermal atomic layer deposition of Mo on itself. The slab was cut from the crystal at rev-vdW-DF2's lattice (a = 3.149 Å), and is 8.2 Å thick, with its lowest 45% of atoms held. It has narrow (110) terraces, between close-packed steps. In rev-vdW-DF2's tests of this slab with Cl, CO and an adatom, a finer k-mesh than the energies' moved an energy of adsorption by up to 0.02 eV (0.9%), a wider cell (where the site was the same) by 0.010 eV (0.5%), and more held layers by 0.007 eV (0.4%), where the percentages are of those energies' mean size.", "method": "Plane-wave PAW DFT in our DFT code. rev-vdW-DF2 made the structures and vibrations, from starts that learned potentials proposed, and r²SCAN+rVV10, optB88-vdW and RPBE are single points on those structures. optB88-vdW is close kin to rev-vdW-DF2, so their agreement shows little, and RPBE has no dispersion, so it binds large fragments too weakly. A star marks what is adsorbed. Each fragment is alone in its cell on a clean face, where a film that grows is crowded and rough. Energies are electronic, with no zero-point energy unless they say so. The slab is Mo66, with its lowest 30 atoms held, in a cell of 1.11 nm² by 22.5 Å, with a dipole correction. Its k-mesh is 2×2 shifted for structures and 3×3 for energies, which are extrapolated from a Gaussian smearing of 0.2 eV. Each energy had a search for lower electronic states. rev-vdW-DF2's also tested for a magnet, and the other methods have spin only where it found one. Wavenumbers are with the slab held still, so by the reduced mass the stretch of a bond to one of its atoms is too low, by up to about half where that atom is much the lighter. Reactants and products are each at their lowest found, and apart, from runs that aren't among those timed here. Atoms count as bonded within 1.22 times the sum of their covalent radii plus 0.1 Å, and hollows of different stacking aren't told apart.", "search": "The learned potential PET-MAD began 18 scans and 40 guesses with the bonds half made, and refined the lowest, which it also tried at 24 other places. Another learned potential climbed from 32 copies of the lowest tops. DFT tried 1 of the lowest paths, and a lower one may exist. Moves between sites and conformers are taken to be faster than the step. One calculator jumped between all these structures, which is the likely cause of any warning on its trajectory's energy.", "known_errors": ["Against 15 barriers of small molecules on Ru, Rh, Ir and NiAl, derived from measurements (three are those of functionals that match molecular beams, one of them RPBE), the mean absolute error was 0.41 eV (46% of the mean size) in rev-vdW-DF2, 0.50 (55%) in r²SCAN+rVV10, 0.35 (39%) in optB88-vdW and 0.16 (18%) in RPBE. On average rev-vdW-DF2 put the 7 from the gas 0.56 eV (77%) too low, the 5 splittings on the surface 0.29 eV (31%) too low and the 3 recombinations 0.28 eV (22%) too high. In rev-vdW-DF2, 29 differences between them of over 0.2 eV (0.87 on average) were 58% off, and 86% had the right sign. So rev-vdW-DF2 missed our pass mark (0.2 eV and 25%, with differences under 50% off and 85% right in sign). RPBE met it. Trends between faces are barely tested. No measured case had a halogen, a precursor or a large ligand, or was on Mo or a silicide.", "No measured case had B, Si, P, a bare cluster or a C–C scission, and the error in an energy of formation grows with each atom.", "A random 162 steps were searched again on PET-MAD alone, about three times as hard and from another seed. In rev-vdW-DF2 its top was over 0.1 eV lower (about 14% of a typical barrier) in 24, and that much higher in 11. Only 10 of the lower ones were converged saddles that lead to the products, and those were at most 0.5 eV lower.", "As a test of the program alone, VASP made r²SCAN+rVV10 single points on the same structures for 1099 steps of smaller fragments without spin. Its barriers differed from our DFT code's by a mean 0.004 eV (0.6% of their mean size), and by at most 0.03."], "outcome": "The top is a saddle that was converged on DFT's forces, with a negative curvature along its mode. DFT relaxations from its two sides gave the structures before and after it. Those could stop at 0.05 eV/Å, so either may be a shelf and no true minimum.", "top_above_the_reactants_eV": {"rev-vdW-DF2": 0.57, "r²SCAN+rVV10": 0.55, "optB88-vdW": 0.58, "RPBE": 0.57, "range": "0.03 eV, 5% of their mean size (0.03 eV without RPBE)"}, "reaction_energy_eV": {"rev-vdW-DF2": -0.55, "r²SCAN+rVV10": -0.65, "optB88-vdW": -0.6, "RPBE": -0.59, "range": "0.10 eV, 17% of their mean size (0.10 eV without RPBE)", "signs": "agree"}, "rates": {"about": "By transition-state theory, at kT/h over the highest in free energy of the top and the two sides, with no tunnelling, diffusion or count of equivalent paths. Where two fragments meet, a constant is per site, and is to be multiplied by both coverages. The adsorbate's atoms vibrate harmonically on a rigid slab, with imaginary modes and those under 50 cm⁻¹ raised to that, which understates the entropy of what is loosely bound.", "°C": [200, 300, 400], "forward": {"rev-vdW-DF2_zero_point_change_to_the_top_eV": -0.05, "rev-vdW-DF2_prefactor_over_the_top_at_300_°C_per_s": "1.1e+13", "log10_rate_constant_per_s": {"rev-vdW-DF2": [7.5, 8.5, 9.2], "r²SCAN+rVV10": [7.7, 8.7, 9.4], "optB88-vdW": [7.4, 8.4, 9.2], "RPBE": [7.4, 8.5, 9.2], "range": [0.3, 0.3, 0.2], "range_without_RPBE": [0.3, 0.3, 0.2]}}, "backward": {"rev-vdW-DF2_zero_point_change_to_the_top_eV": -0.02, "rev-vdW-DF2_prefactor_over_the_top_at_300_°C_per_s": "5.2e+12", "log10_rate_constant_per_s": {"rev-vdW-DF2": [1.0, 3.1, 4.6], "r²SCAN+rVV10": [0.1, 2.3, 3.9], "optB88-vdW": [0.5, 2.6, 4.1], "RPBE": [0.5, 2.7, 4.2], "range": [0.9, 0.8, 0.7], "range_without_RPBE": [0.9, 0.8, 0.7]}}}, "in_rev-vdW-DF2": {"apart": {"CCCCC*": "C to 4 Mo (×3); C to 3 Mo (×2)", "C2*": "C to 4 Mo; C to 3 Mo", "CCC*": "C to 4 Mo (×2); C to 3 Mo"}, "along_the_path": {"before": {"eV_against_the_top_on_the_structures_mesh": -0.55, "parting_C3–C4_Å": 1.48, "bonded": "C to 4 Mo (×3); C to 3 Mo (×2)"}, "top": {"eV_against_the_top_on_the_structures_mesh": 0.0, "parting_C3–C4_Å": 2.01, "bonded": "C to 4 Mo (×3); C to 3 Mo (×2)"}, "after": {"eV_against_the_top_on_the_structures_mesh": -0.27, "parting_C3–C4_Å": 2.56, "bonded": "C to 4 Mo (×3); C to 3 Mo (×2)"}}, "at_the_top": {"bonds_to_the_slab_Å": {"C1–Mo(s)": [2.18, 2.19, 2.25, 2.29], "C2–Mo(s)": [2.2, 2.23, 2.3], "C3–Mo(s)": [2.12, 2.29, 2.38, 2.39], "C4–Mo(s)": [2.14, 2.17, 2.26], "C5–Mo(s)": [2.15, 2.24, 2.25, 2.33]}, "own_bonds_Å": {"C1–C2": 1.45, "C2–C3": 1.45, "C4–C5": 1.39}, "bader_charge_e": -3.35, "bader_charges_e": {"C1": -0.84, "C2": -0.51, "C3": -0.6, "C4": -0.64, "C5": -0.77}, "work_function_eV": {"clean": 4.45, "with_it": 4.68}, "d_band_centre_of_the_bonded_atoms_when_clean_eV": -0.2, "largest_move_of_a_slab_atom_Å": 0.25, "wavenumbers_cm-1": "329i 282 356 368 390 402 439 451 464 479 509 537 938 1084 1204", "structure_Å": "C1 0.00 0.00 0.17; C2 0.61 -1.24 0.61; C3 1.98 -1.56 0.26; C4 2.61 -3.43 0.66; C5 3.92 -3.57 0.22; Mo(s) -1.34 0.86 -1.32; Mo(s) 0.71 -1.10 -1.59; Mo(s) 1.52 1.44 -0.66; Mo(s) -1.51 -1.71 0.10; Mo(s) 0.55 -3.47 0.08; Mo(s) 2.70 -2.93 -1.54; Mo(s) 3.51 -0.43 -0.68; Mo(s) 2.64 -5.50 -0.01; Mo(s) 4.71 -4.83 -1.45; Mo(s) 5.50 -2.38 -0.62"}}, "run_times": ["a search for a fragment's poses with the learned potential PET-MAD (71 atoms): 371 s on 16 vCPUs (AMD EPYC).", "a search for a step's saddles with the learned potential PET-MAD (71 atoms): 391 s on 16 vCPUs (Intel Xeon).", "rev-vdW-DF2 search for a saddle and its ends in our DFT code, with the learned potential PET-MAD choosing the steps (71 atoms): 243 s on 16 vCPUs (AMD EPYC).", "rev-vdW-DF2 relaxation of a slab in our DFT code (66 atoms): 29 s on 16 vCPUs (AMD EPYC).", "rev-vdW-DF2 single point on a slab in our DFT code, with a search for lower electronic states, 3 runs (66 to 71 atoms): 15 to 362 s each on 16 vCPUs (AMD EPYC).", "r²SCAN+rVV10 single point on a slab in our DFT code, with a search for lower electronic states, 2 runs (66 to 71 atoms): 109 to 483 s each on 16 vCPUs (AMD EPYC, Intel Xeon).", "optB88-vdW single point on a slab in our DFT code, with a search for lower electronic states, 2 runs (66 to 71 atoms): 31 to 70 s each on 16 vCPUs (AMD EPYC, Intel Xeon).", "RPBE single point on a slab in our DFT code, with a search for lower electronic states, 2 runs (66 to 71 atoms): 29 to 74 s each on 16 vCPUs (AMD EPYC, Intel Xeon).", "searches for saddles and their ends with a learned potential, and not DFT (71 atoms): 17 s on one shared H100.", "rev-vdW-DF2 force constants of an adsorbate by finite differences in our DFT code (71 atoms): 371 s on 16 vCPUs (AMD EPYC)."]}